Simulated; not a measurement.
{"formula": "MgRuTaO6", "space_group": "P4_2nm", "property": "band gap", "method": {"name": "HSE06, without phonons or spin–orbit coupling", "program": "dft", "known_error": "In our one test on a magnet of a 4d or 5d metal HSE06's gap was about 2 eV wider than the measured one, and in 44 magnetic insulators of 3d metals it missed by 0.7 eV on average."}, "notes": ["Whether the gap is direct is judged in the zone of the magnetic cell, which is twice as large as the crystal's primitive cell and folds its bands.", "Spin–orbit coupling, which is left out, may change this gap.", "The remaining notes are on the crystal's structure and ground state.", "The magnetic orders were compared without spin–orbit coupling, which is strong on Ru, and can change which is lowest.", "r²SCAN can choose the wrong magnetic order, or give one to a crystal that really has none."], "structure": {"cell": {"a": 4.679, "c": 9.084}, "sites": [["Mg", "2a", 0, 0, 0], ["Ru", "2a", 0, 0, 0.331], ["Ta", "2a", 0, 0, 0.6683], ["O", "4c", 0.1886, 0.1886, 0.4959], ["O", "4c", 0.199, 0.199, 0.1752], ["O", "4c", 0.2049, 0.2049, 0.8234]], "relaxed_in": "r²SCAN", "starting_structure": "a calculated one from the Alexandria database"}, "values": {"band_gap_eV": 2.38, "gap_type": "direct", "least_direct_gap_eV": 2.38, "band_gap_with_spin_orbit_eV": null}, "ground_state": {"method": "r²SCAN", "program": "dft", "energy_above_hull_meV_per_atom": 35, "band_gap_eV": 1.12, "band_gap_with_spin_orbit_eV": 1.1, "magnetic_order": "antiferromagnetic"}, "notes_on_the_results": {"notes": ["HSE06 with spin–orbit coupling isn't set up here for magnets. The change that the coupling makes in r²SCAN would leave a gap of 2.36 eV, but what it does to this partly filled shell there needn't hold in HSE06."]}, "run_times": {"this_property": ["HSE06 single point with band energies (36 atoms, 32 k-points, bands at 5 k-points, spin-polarised): 1.8 min on 32 vCPUs (Intel Xeon)."]}}